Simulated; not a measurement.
{"formula": "HfZrS6", "space_group": "Pm", "property": "lattice thermal conductivity", "of": {"temperature_K": 300}, "method": {"name": "the phonons' Boltzmann equation with three-phonon, four-phonon and isotope scattering, and wave-like tunnelling between branches, on forces from r²SCAN+rVV10", "program": "The DFT code, phono3py 4.13 and FourPhonon 1.3, with our own scripts for the force constants", "known_error": "In our test of r²SCAN+rVV10 near 300 K on 14 crystals of layers or chains, and none of molecules, it was typically a factor of 1.4 from the measured value, and mostly too high."}, "notes": ["Hf and Zr are ordered here on sites with like surroundings, over which a real sample may mix them at random. The conductivity is the ordered model's. Scattering by disorder is left out, so the disordered alloy's may be several times lower, above all where it mixes unlike masses.", "The conductivity is a mean over directions, for the perfect lattice as it is at 0 K, whether or not that survives to this temperature.", "The force constants were fitted to the forces in 178 randomly displaced supercells, with Born charges found by perturbation theory with r²SCAN.", "Across weak bonds the value is the least sure: in three layered crystals, other random supercells moved it by 11 to 24%, and the ratio of the best direction to the worst by up to 37%.", "The strongest bonds set the cubic forces' share, which says little of a loosely held atom.", "The carriers' medians are weighted by the heat that each mode carries, and that of the free path needn't be the product of the other two. These medians follow whichever modes still carry the heat, so more scattering can raise them.", "The carriers' speed along a direction is only its part that way, and the figures that name no direction are of the mean.", "Branches are counted from the lowest at each wavevector.", "The phonons' mesh has 1,309 wavevectors, and a listed mode's share of the heat is that of all its equivalent wavevectors together. The modes nearest Γ also stand for the longer waves that the mesh misses, so their shares, and those of the lowest frequencies, depend on the mesh.", "Tunnelling between branches is in the conductivity, and is left out of the shares of the heat and of the medians.", "The grains' walls are taken to scatter every phonon. The values by axis within one grain include tunnelling.", "An element's sites are numbered in the order in which the structure lists them.", "Wavevectors q are in the reciprocal axes of the conventional cell.", "The values leave out spin–orbit coupling.", "The remaining notes are on the crystal's structure and ground state.", "The gap in r²SCAN+rVV10 is typically 20 to 30% too narrow, by our tests."], "structure": {"cell": {"a": 5.125, "b": 3.616, "c": 9.001, "beta": 97.41}, "sites": [["Hf", "1a", 0, 0, 0], ["Zr", "1b", 0.4303, 0.5, 0.6905], ["S", "1a", 0.1865, 0, 0.516], ["S", "1a", 0.478, 0, 0.9007], ["S", "1a", 0.5898, 0, 0.5132], ["S", "1b", 0.2441, 0.5, 0.1722], ["S", "1b", 0.839, 0.5, 0.175], ["S", "1b", 0.9532, 0.5, 0.7931]], "relaxed_in": "r²SCAN+rVV10", "starting_structure": "a calculated one from the Materials Project"}, "values": {"conductivity_W_per_m_K": 11, "conductivity_by_axis_W_per_m_K": {"a": 10, "b": 22, "c": 1.8}, "principal_conductivities_W_per_m_K": [1.7, 10, 22], "isotopically_pure_conductivity_W_per_m_K": 11, "conductivity_in_100_nm_grains_W_per_m_K": 6.1, "conductivity_by_axis_within_one_100_nm_grain_W_per_m_K": {"a": 6.1, "b": 12, "c": 0.73}, "frequency_below_which_heat_is_carried_in_100_nm_grains_cm-1": {"50%": 76, "90%": 173}, "percent_of_heat_by_the_lowest_three_branches_in_100_nm_grains": 62, "lattice_thermal_diffusivity_mm2_per_s": 6.4, "isochoric_heat_capacity_MJ_per_m3_K": 1.77, "heat_carriers": {"median_free_path_nm": 76, "median_speed_km_per_s": 2.6, "median_lifetime_ps": 27, "percent_of_heat_capacity_that_carries_half_the_heat": 1.4}, "heat_carriers_along_the_best_direction": {"median_speed_km_per_s": 2.7, "median_lifetime_ps": 27, "percent_of_heat_capacity_that_carries_half_the_heat": 0.89}, "heat_carriers_along_the_worst_direction": {"median_speed_km_per_s": 1.6, "median_lifetime_ps": 85, "percent_of_heat_capacity_that_carries_half_the_heat": 0.09}, "frequency_below_which_heat_is_carried_cm-1": {"50%": 57, "90%": 142}, "percent_of_heat_by_frequency_cm-1": {"0 to 20": 11, "20 to 40": 22, "40 to 60": 21, "60 to 80": 17, "80 to 100": 10, "100 to 120": 6, "120 to 140": 4, "140 to 160": 3, "160 to 180": 2, "180 to 200": 1, "over 200": 4}, "percent_of_heat_by_branch": {"1": 19, "2": 25, "3": 32, "4": 7, "5": 3, "6": 1, "7 to 24": 12}, "modes_that_carry_the_most_heat": [{"branch": 3, "at": "q = (0, 1/17, 0)", "equivalent_wavevectors": 2, "frequency_cm-1": 32, "speed_km_per_s": 5.8, "lifetime_ps": 160, "percent_of_heat": 3.4}, {"branch": 3, "at": "q = (1/11, 1/17, 0)", "equivalent_wavevectors": 4, "frequency_cm-1": 40, "speed_km_per_s": 4.9, "lifetime_ps": 110, "percent_of_heat": 3.0}, {"branch": 3, "at": "q = (0, 1/17, 1/7)", "equivalent_wavevectors": 4, "frequency_cm-1": 35, "speed_km_per_s": 5.3, "lifetime_ps": 86, "percent_of_heat": 2.7}, {"branch": 2, "at": "q = (1/11, 0, 0)", "equivalent_wavevectors": 2, "frequency_cm-1": 16, "speed_km_per_s": 2.6, "lifetime_ps": 530, "percent_of_heat": 2.6}, {"branch": 3, "at": "q = (1/11, 1/17, −1/7)", "equivalent_wavevectors": 4, "frequency_cm-1": 40, "speed_km_per_s": 4.7, "lifetime_ps": 83, "percent_of_heat": 2.0}, {"branch": 2, "at": "q = (0, 1/17, 0)", "equivalent_wavevectors": 2, "frequency_cm-1": 15, "speed_km_per_s": 2.8, "lifetime_ps": 380, "percent_of_heat": 1.9}, {"branch": 3, "at": "q = (1/11, 1/17, 1/7)", "equivalent_wavevectors": 4, "frequency_cm-1": 42, "speed_km_per_s": 4.6, "lifetime_ps": 69, "percent_of_heat": 1.4}, {"branch": 1, "at": "q = (0, 1/17, 1/7)", "equivalent_wavevectors": 4, "frequency_cm-1": 17, "speed_km_per_s": 2.5, "lifetime_ps": 160, "percent_of_heat": 1.2}], "heat_capacity_weighted_anharmonic_linewidth_percent_of_frequency": 1.2, "cubic_forces_at_classical_thermal_displacements_percent_of_harmonic": 16, "four_phonon_percent_of_heat_carrying_phonons_scattering": 9, "tunnelling_percent_of_conductivity": 1}, "ground_state": {"method": "r²SCAN+rVV10", "program": "dft", "energy_above_hull_meV_per_atom": 0, "magnetic_order": "none"}, "notes_on_the_results": {"notes": ["The direction of the lowest principal value lies 1° from the normal to a and b.", "The conductivity would be 12% higher without four-phonon scattering, and 4% lower in the relaxation-time approximation.", "Our own correction for the longest sound waves, which phono3py's mesh samples poorly, gives 10% of the conductivity.", "By the fitted force constants, the lowest optical mode at Γ is 78 cm⁻¹, moving the atoms mostly along a, with 57% of its kinetic energy on S (22% on S3 and 22% on S1), 26% on Hf and 18% on Zr; and the lowest mode of the waves that double the cell, at q = (0, 0, 1/2), is 20 cm⁻¹, moving the atoms mostly along a, with 41% of its kinetic energy on Hf, 38% on S and 20% on Zr. Under 40 cm⁻¹ the fit can be off by tens of cm⁻¹, and can hide a weak instability. A mode can be low because its atoms are heavy, so these shares needn't show which atom is held most loosely.", "A separate calculation of its harmonic spectrum, by frozen waves, found no imaginary mode at its own wavevectors."]}, "run_times": {"this_property": ["Drawing of randomly displaced supercells: 2 s on 4 vCPUs (AMD EPYC).", "r²SCAN+rVV10 single point, 128 runs: from 7 s (40 atoms, 2×2×2 k-mesh) to 30 s (40 atoms, 3×3×3 k-mesh) on 16 vCPUs, summing to 25 min.", "r²SCAN+rVV10 single point, 54 runs: from 12 s (24 atoms, 12 k-points) to 25 s (32 atoms, 2×2×2 k-mesh) on 4 vCPUs (AMD EPYC), summing to 17 min.", "r²SCAN DFPT permittivity and Born charges with their ground state (8 atoms, 150 k-points, further k-points of its own for the field's response): 42 s on 16 vCPUs (AMD EPYC).", "phono3py and FourPhonon, phonon Boltzmann transport with three-phonon scattering and randomly sampled four-phonon processes, after a fit of force constants to given forces (8 atoms, 1,309 three-phonon q-points): 5.2 min on 16 vCPUs (AMD EPYC).", "Together these used 9.4 vCPU-hours."]}}